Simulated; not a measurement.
{"title": "AsH₂C(CH₃)₃(g) → AsHC(CH₃)₃* + H*, at two bonded surface atoms (bare In and bare Sb) on InSb(110)", "sort": "dissociative adsorption", "process": "epitaxy on InSb from the vapour, or its doping, pretreatment or contamination", "equation": "AsH₂C(CH₃)₃(g) → AsHC(CH₃)₃* + H*", "surface": "InSb(110): unreconstructed, and the face of cleavage rather than the usual one of growth. It is clean. The site is two bonded surface atoms (In and Sb), which are bare. In the equation, * marks a group on the surface.", "molecules": ["tert-butylarsine"], "series": [{"series": "dissociative adsorption, as the crystal changes (reaction: AsH₂C(CH₃)₃(g) → AsHC(CH₃)₃* + H*; face: (110); cover of the other sites: none; site: two bonded surface atoms)", "what_changes": "the crystal", "here": "InSb, at two bonded surface atoms (bare In and bare Sb)"}, {"series": "dissociative adsorption, as the reaction changes (crystal: InSb; face: (110); cover of the other sites: none; at two bonded surface atoms (bare In and bare Sb))", "what_changes": "the reaction", "here": "AsH₂C(CH₃)₃(g) → AsHC(CH₃)₃* + H*"}], "method": {"slab": "The slab has 5 atomic layers, and was built at the bulk's r²SCAN+rVV10 lattice constants. Its lowest layer is held, as is the underside's ending of H. The top's reconstruction and cover were chosen, and weren't tested against others. For this record DFT relaxed all but the 24 held atoms of the slab's 72 (In₃₀Sb₃₀H₁₂), in a periodic cell of 13.83 by 13.04 Å at 90° (1.80 nm²) that is 30 Å high.", "dft": "Plane-wave PAW DFT in our DFT code, with a cutoff of 510 eV (around which the plane waves fade out), a 2×2 mesh of k-points shifted from Γ by 0.5 and 0.5 of a step, Gaussian smearing of 0.02 eV and a dipole correction. Each gas is one molecule in a box, at the same cutoff. Structures were converged on r²SCAN+rVV10's own forces, to 0.03 eV/Å unless a doubt says otherwise, by our optimiser, in which a learned potential only chooses the next point. Each energy is then a single point with a search for lower electronic states, magnetic ones included. The values in HSE06-D3(BJ), rev-vdW-DF2, RPBE and ωB97M-V are such single points on r²SCAN+rVV10's structures, and not those methods' own minima or saddles. RPBE has no dispersion term, so can put a state that dispersion binds, as it does a large adsorbed molecule, far too high.", "search": "Paths were searched with the potential PET-MAD (PET-MAD-S 1.6, learned from r²SCAN without spin), with D3(BJ) added. From 2 choices of reacting atoms it relaxed 112 poses with the bonds half made, tried to climb from 16 of them to saddles, and drove the bonds from 10 other starts, and found 10 paths, repeats included. The choices were of these sorts: AsHC(CH₃)₃ goes to the In atom and H to the Sb atom; AsHC(CH₃)₃ goes to the Sb atom and H to the In atom. 2 of the lowest paths were then tried in DFT. The record gives one that runs downhill from the gas if there is one, and otherwise the lowest, preferring those without side reactions. Each saddle has a negative curvature in DFT, and was followed down on both sides. A lower path, or another reaction altogether, may exist. Any barrier between the gas and the path's start wasn't searched for in DFT.", "zero_point_terms": "They are harmonic, from the vibrations of 10 atoms at and around the reacting bonds, with all the others held. Each is for r²SCAN+rVV10's own states, and needn't suit a method whose value is between others. None is given for a value whose free molecule isn't wholly among those atoms.", "warnings": "The optimiser's points go through the program's interface for dynamics, which can warn of a trajectory's energy whenever the search jumps to an unrelated structure. A real change of electronic state at a given structure shows against its single point, and is then listed as a doubt."}, "known_errors": ["This sort of step missed our check against measurements. Against 3 measured activation energies of hydrides' and HCl's sticking on Si(001) and Ge(001), with zero-point terms added and the lowest of our mechanisms for each, r²SCAN+rVV10 was off by 0.33 eV on average (98% of their mean size), and too low in each. On the same structures the error was 0.26 eV (77%) in HSE06-D3(BJ), 0.21 eV (62%) in rev-vdW-DF2, 0.19 eV (57%) in RPBE. An apparent activation energy of sticking is only a rough measure of the saddle's energy from the gas.", "In 94 random steps of this kind, a second search with two to four times the tries found a path more than 0.1 eV lower, or one with no barrier, in 6, where barriers averaged 1.0 eV. Six slower ones hadn't ended, and neither search can find a mechanism that wasn't among its routes.", "On our structures, mostly of non-metals, VASP's single points repeated 133 of r²SCAN+rVV10's barriers to 0.008 eV on average (1% of their mean size), and 159 reaction energies to 0.012 eV (1%). A finer k-mesh moved such values by under 0.01 eV on average (under 1%), and by 0.17 eV at most.", "Energies are electronic ones, extrapolated to no smearing, with no zero-point, thermal or entropy terms and no spin–orbit coupling. They hold for this slab and coverage, and the slab's size wasn't varied for this case."], "reacting_bonds": {"site_and_mechanism": "AsHC(CH₃)₃ goes to the In atom and H to the Sb atom", "bonds_to_form": ["As73–In8", "H87–Sb4"], "bonds_to_break": ["As73–H87"]}, "outcome": "One saddle was found on the path.", "values": [{"quantity": "barrier", "definition": "The energy of the saddle less that of the adsorbed complex. The path itself starts 0.16 eV above the latter, and no barrier between those two was calculated.", "eV": {"r²SCAN+rVV10": 1.33, "HSE06-D3(BJ)": 1.41, "rev-vdW-DF2": 1.25, "RPBE": 1.23, "ωB97M-V": 1.67}, "agreement": "The slab's 4 methods with dispersion span 0.42 eV, or 32% of r²SCAN+rVV10's value.", "zero_point_term_to_add_eV": {"r²SCAN+rVV10": -0.11}}, {"quantity": "saddle's energy from the gas", "definition": "The energy of the saddle less that of the reactants apart. It's negative where the saddle lies below the gas's level.", "eV": {"r²SCAN+rVV10": 0.43, "HSE06-D3(BJ)": 0.26, "rev-vdW-DF2": 0.53, "RPBE": 1.18, "ωB97M-V": 0.7}, "agreement": "The slab's 4 methods with dispersion agree on the sign, and span 0.44 eV, or 102% of r²SCAN+rVV10's value. RPBE, without dispersion, has the same sign as r²SCAN+rVV10."}, {"quantity": "reverse barrier", "definition": "The energy of the saddle less that of the path's end.", "eV": {"r²SCAN+rVV10": 0.98, "HSE06-D3(BJ)": 1.06, "rev-vdW-DF2": 0.98, "RPBE": 0.94, "ωB97M-V": 1.34}, "agreement": "The slab's 4 methods with dispersion span 0.36 eV, or 37% of r²SCAN+rVV10's value.", "zero_point_term_to_add_eV": {"r²SCAN+rVV10": -0.06}}, {"quantity": "adsorption energy", "definition": "The energy of the adsorbed complex less that of the reactants apart. It's negative where the gas binds, before it reacts. Only places near the reacting sites were searched.", "eV": {"r²SCAN+rVV10": -0.9, "HSE06-D3(BJ)": -1.15, "rev-vdW-DF2": -0.72, "RPBE": -0.04, "ωB97M-V": -0.97}, "agreement": "The slab's 4 methods with dispersion agree on the sign, and span 0.43 eV, or 48% of r²SCAN+rVV10's value. RPBE, without dispersion, has the same sign as r²SCAN+rVV10."}, {"quantity": "reaction energy", "definition": "The energy of the path's end less that of the reactants apart. It's negative where the step releases energy. The product is the minimum in which this path ends, and may not be the lowest.", "eV": {"r²SCAN+rVV10": -0.55, "HSE06-D3(BJ)": -0.8, "rev-vdW-DF2": -0.45, "RPBE": 0.24, "ωB97M-V": -0.65}, "agreement": "The slab's 4 methods with dispersion agree on the sign, and span 0.35 eV, or 64% of r²SCAN+rVV10's value. RPBE, without dispersion, has the opposite sign to r²SCAN+rVV10."}], "rate_constants": {"about": "log₁₀ of rates in s⁻¹ over one saddle at one site, by harmonic transition-state theory. Each takes its method's energies, and r²SCAN+rVV10's quantum vibrations of the atoms that the zero-point terms cover, with those under 50 cm⁻¹ raised to that. The spread is that of the methods with dispersion. It isn't the whole error, since tunnelling, other paths, anharmonic motion and the other atoms' entropy are left out. None is given where a barrier is too low for the theory, or from a molecule that the method binds by under 3kT. They haven't been checked against measurements, and aren't rates of growth or etching.", "tables": [{"of": "From the adsorbed complex over the saddle. The molecule can desorb instead, so this doesn't rank gases by how readily they react.", "rates": [{"celsius": 300, "log10_per_second": {"r²SCAN+rVV10": 1.9, "HSE06-D3(BJ)": 1.1, "rev-vdW-DF2": 2.5, "RPBE": null, "ωB97M-V": -1.2}, "spread_in_decades": 3.7}, {"celsius": 400, "log10_per_second": {"r²SCAN+rVV10": 3.5, "HSE06-D3(BJ)": 2.8, "rev-vdW-DF2": 4.0, "RPBE": null, "ωB97M-V": 0.9}, "spread_in_decades": 3.1}, {"celsius": 500, "log10_per_second": {"r²SCAN+rVV10": 4.7, "HSE06-D3(BJ)": 4.1, "rev-vdW-DF2": 5.2, "RPBE": null, "ωB97M-V": 2.5}, "spread_in_decades": 2.7}]}, {"of": "Backwards from the path's end over the saddle.", "rates": [{"celsius": 300, "log10_per_second": {"r²SCAN+rVV10": 4.4, "HSE06-D3(BJ)": 3.7, "rev-vdW-DF2": 4.4, "RPBE": 4.8, "ωB97M-V": 1.2}, "spread_in_decades": 3.2}, {"celsius": 400, "log10_per_second": {"r²SCAN+rVV10": 5.7, "HSE06-D3(BJ)": 5.0, "rev-vdW-DF2": 5.6, "RPBE": 5.9, "ωB97M-V": 2.9}, "spread_in_decades": 2.8}, {"celsius": 500, "log10_per_second": {"r²SCAN+rVV10": 6.6, "HSE06-D3(BJ)": 6.0, "rev-vdW-DF2": 6.6, "RPBE": 6.8, "ωB97M-V": 4.2}, "spread_in_decades": 2.4}]}]}, "states": {"about": "All of these are r²SCAN+rVV10's, unless a key names another method. An atom's number is its place in the cell, and a bonded neighbour is any atom within about 1.3 times the sum of the covalent radii, which at a saddle can be a mere contact. Energies count from the surface before the step, with any arriving gas far away. An imaginary wavenumber is from DFT's curvature along a direction that the optimiser's model gave, so its size is a lower limit. Stiff vibrations are the harmonic ones above 1300 cm⁻¹, of the atoms around the reacting bonds alone. A slab's gap and edges are those of the whole thin slab at its k-points, surface states and underside included, so they aren't the material's own. Those points omit Γ, so they can overstate even the slab's gap, and serve only to compare states. Where a molecule has no bound empty level, its LUMO is a state of its box. The dipole is the whole cell's, and is positive where its positive end is on top.", "in_order": [{"state": "the surface before the step", "is": "a minimum", "bonded_neighbours_Å": {"Sb4": "In7 2.81, In8 2.81, In16 2.84", "In8": "Sb20 2.80, Sb5 2.81, Sb4 2.81"}, "bader_charges_e": {"Sb4": -0.42, "In8": 0.47}, "gap_eV": {"r²SCAN+rVV10": 1.45, "HSE06-D3(BJ)": 1.76}, "band_edges_from_the_vacuum_eV": {"r²SCAN+rVV10": {"highest_filled": -5.04, "lowest_empty": -3.59}, "HSE06-D3(BJ)": {"highest_filled": -5.16, "lowest_empty": -3.4}}, "dipole_e_Å": 0.25}, {"state": "the arriving gas", "is": "a molecule of AsC₄H₁₁", "lengths_Å": {"As73–H87": 1.52}, "stiff_vibrations_per_cm": [2159, 2173], "bonded_neighbours_Å": {"As73": "H88 1.52, H87 1.52, C74 2.01", "H87": "As73 1.52"}, "bader_charges_e": {"As73": 0.73, "H87": -0.27}, "homo_lumo_gap_eV": {"r²SCAN+rVV10": 5.76, "HSE06-D3(BJ)": 5.99}}, {"state": "the adsorbed complex", "is": "a minimum off the path, the lowest that was found with the gas whole, which may lie at another site", "energy_eV": -0.9, "lengths_Å": {"As73–H87": 1.51, "As73–In8": 2.82, "H88–Sb11": 3.1}, "stiff_vibrations_per_cm": [2191, 2222], "bonded_neighbours_Å": {"In8": "Sb20 2.81, Sb4 2.83, Sb5 2.83, As73 2.82", "Sb11": "In3 2.81, In2 2.81, In23 2.85", "As73": "H87 1.51, H88 1.51, C74 1.99, In8 2.82", "H87": "As73 1.51", "H88": "As73 1.51"}, "bader_charges_e": {"In8": 0.52, "Sb11": -0.47, "As73": 0.69, "H87": -0.23, "H88": -0.22, "sum over the atoms from the gas": 0.12}, "gap_eV": {"r²SCAN+rVV10": 1.46, "HSE06-D3(BJ)": 1.77}, "dipole_e_Å": 0.81}, {"state": "the path's start", "is": "a minimum", "energy_eV": -0.73, "lengths_Å": {"As73–In8": 2.88, "H87–Sb4": 3.27, "As73–H87": 1.51}}, {"state": "the saddle", "is": "a saddle", "energy_eV": 0.43, "lengths_Å": {"As73–In8": 2.67, "H87–Sb4": 1.9, "As73–H87": 1.97}, "angles_deg": {"H87–As73–In8": 80, "As73–H87–Sb4": 121}, "imaginary_wavenumber_per_cm": 538, "stiff_vibrations_per_cm": [2160], "bonded_neighbours_Å": {"Sb4": "H87 1.90, In7 2.79, In16 2.83, In8 2.87", "In8": "As73 2.67, Sb20 2.79, Sb5 2.83, Sb4 2.87", "As73": "H88 1.52, H87 1.97, C74 2.03, In8 2.67", "H87": "Sb4 1.90, As73 1.97"}, "bader_charges_e": {"Sb4": -0.36, "In8": 0.53, "As73": 0.29, "H87": -0.11, "sum over the atoms from the gas": -0.22}, "gap_eV": {"r²SCAN+rVV10": 1.45, "HSE06-D3(BJ)": 1.77}, "dipole_e_Å": 0.52}, {"state": "the path's end", "is": "a minimum", "energy_eV": -0.55, "lengths_Å": {"As73–In8": 2.64, "H87–Sb4": 1.71, "As73–H87": 4.8}, "stiff_vibrations_per_cm": [1926, 2114], "bonded_neighbours_Å": {"Sb4": "H87 1.71, In7 2.83, In16 2.84, In8 2.96", "In8": "As73 2.64, Sb5 2.83, Sb20 2.85, Sb4 2.96", "As73": "H88 1.53, C74 2.03, In8 2.64", "H87": "Sb4 1.71"}, "bader_charges_e": {"Sb4": -0.08, "In8": 0.57, "As73": 0.25, "H87": -0.29, "sum over the atoms from the gas": -0.52}, "gap_eV": {"r²SCAN+rVV10": 1.47, "HSE06-D3(BJ)": 1.79}, "dipole_e_Å": 0.38}]}, "structures": {"about": "Positions in Å of the reacting groups and the atoms that hold them, with the vacuum along +z. The slab is periodic in its plane, so two bonded atoms may be printed a cell apart. The minima and saddles are r²SCAN+rVV10's.", "the path's start": "Sb4 2.28 4.48 16.87; Sb5 6.91 4.54 16.96; In7 -0.01 5.89 16.10; In8 4.59 6.03 16.34; In16 2.29 3.19 14.37; Sb20 4.61 8.04 14.36; As73 3.90 7.32 18.81; C74 4.70 8.17 20.45; C75 5.75 7.20 20.97; H76 6.22 7.62 21.86; H77 5.32 6.23 21.24; H78 6.54 7.03 20.23; C79 5.32 9.49 20.04; H80 5.75 9.98 20.93; H81 6.12 9.36 19.31; H82 4.58 10.18 19.62; C83 3.59 8.37 21.48; H84 4.02 8.82 22.38; H85 2.82 9.05 21.10; H86 3.12 7.43 21.76; H87 3.14 6.22 19.50; H88 2.72 8.23 18.59", "the saddle": "Sb4 2.32 4.73 16.53; Sb5 6.90 4.56 16.95; In7 -0.12 6.00 16.04; In8 4.72 6.30 16.49; In16 2.31 2.98 14.30; Sb20 4.64 8.08 14.34; As73 3.66 6.69 18.92; C74 4.54 7.77 20.39; C75 5.66 6.91 20.96; H76 6.18 7.46 21.75; H77 5.28 5.98 21.39; H78 6.40 6.65 20.20; C79 5.09 9.05 19.79; H80 5.57 9.65 20.57; H81 5.85 8.84 19.03; H82 4.31 9.65 19.33; C83 3.48 8.07 21.44; H84 3.94 8.63 22.27; H85 2.67 8.68 21.03; H86 3.06 7.16 21.86; H87 2.64 5.11 18.36; H88 2.57 7.67 18.53", "the path's end": "Sb4 2.41 4.93 16.44; Sb5 6.93 4.49 16.96; In7 -0.18 6.01 16.08; In8 4.91 6.48 16.79; In16 2.32 3.11 14.26; Sb20 4.63 7.98 14.39; As73 4.24 7.99 18.84; C74 5.67 7.53 20.21; C75 5.43 6.10 20.67; H76 6.12 5.85 21.48; H77 4.41 5.96 21.04; H78 5.60 5.38 19.86; C79 7.08 7.70 19.66; H80 7.81 7.47 20.45; H81 7.28 7.02 18.83; H82 7.27 8.72 19.32; C83 5.45 8.50 21.37; H84 6.17 8.29 22.17; H85 5.60 9.54 21.05; H86 4.44 8.41 21.78; H87 2.15 3.82 17.71; H88 4.99 9.18 18.26"}, "run_times": ["relaxations with the learned potential PET-MAD and D3(BJ) (72 atoms): 26 s on 8 vCPUs (AMD EPYC).", "search for the step's paths with the learned potential PET-MAD and D3(BJ) (88 atoms): 2,555 s on 16 vCPUs (AMD EPYC).", "r²SCAN+rVV10 relaxation in our DFT code, with the learned potential PET-MAD choosing the steps, 4 runs (72 to 88 atoms): 70 to 215 s each on 16 vCPUs (AMD EPYC).", "r²SCAN+rVV10 single point in our DFT code, with a search for lower electronic states, 7 runs (72 to 88 atoms): 174 to 550 s each on 16 vCPUs (AMD EPYC, AMD EPYC 9755, Intel Xeon).", "r²SCAN+rVV10 relaxation of a molecule in our DFT code, with the learned potential PET-MAD choosing the steps (16 atoms): 36 s on 8 vCPUs (AMD EPYC).", "r²SCAN+rVV10 single point of a molecule in our DFT code, with a search for lower electronic states (16 atoms): 24 s on 8 vCPUs (AMD EPYC).", "r²SCAN+rVV10 search for saddles and their ends in our DFT code, with the learned potential PET-MAD choosing the steps (88 atoms): 3,691 s on 16 vCPUs (Intel Xeon).", "rev-vdW-DF2 single point of a molecule in our DFT code, with a search for lower electronic states (16 atoms): 18 s on 8 vCPUs (AMD EPYC).", "RPBE single point of a molecule in our DFT code, with a search for lower electronic states (16 atoms): 15 s on 8 vCPUs (AMD EPYC).", "HSE06-D3(BJ) single point of a molecule in our DFT code, with a search for lower electronic states (16 atoms): 27 s on 8 vCPUs (AMD EPYC).", "ωB97M-V single point of a molecule in our DFT code, with a search for lower electronic states (16 atoms): 60 s on 8 vCPUs (AMD EPYC).", "rev-vdW-DF2 single point in our DFT code, with a search for lower electronic states (72 atoms): 136 s on 16 vCPUs (AMD EPYC).", "RPBE single point in our DFT code, with a search for lower electronic states (72 atoms): 87 s on 16 vCPUs (AMD EPYC).", "HSE06-D3(BJ) single point in our DFT code, with a search for lower electronic states (72 atoms): 42 s on one H100.", "ωB97M-V single point in our DFT code, with a search for lower electronic states (72 atoms): 106 s on one H100.", "rev-vdW-DF2 single points on 3 structures in our DFT code, with a search for lower electronic states (88 atoms): 862 s on 16 vCPUs (Intel Xeon).", "RPBE single points on 3 structures in our DFT code, with a search for lower electronic states (88 atoms): 1,943 s on 16 vCPUs (Intel Xeon).", "HSE06-D3(BJ) single points on 3 structures in our DFT code, with a search for lower electronic states (88 atoms): 100 s on one H100.", "ωB97M-V single points on 3 structures in our DFT code, with a search for lower electronic states (88 atoms): 341 s on one H100.", "r²SCAN+rVV10 force constants by finite differences in our DFT code, 4 runs (72 to 88 atoms): 826 to 4,459 s each on 16 vCPUs (AMD EPYC, Intel Xeon, Intel Xeon Platinum 8259CL).", "r²SCAN+rVV10 force constants by finite differences in our DFT code (16 atoms): 74 s on 8 vCPUs (AMD EPYC)."]}